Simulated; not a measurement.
{"formula": "Sr3Fe3NbSi2O14", "space_group": "P321", "property": "Bader charges", "method": {"name": "r²SCAN+U (U = 2.5 eV on Fe), with Bader's analysis of the density", "program": "our DFT code", "known_error": "In our tests on over 100 crystals, our DFT code's and VASP's mean charges of an element differed by 0.01 e in the median, and by about 0.3 e at most, in perchlorates, where our DFT code's match a calculation with all the electrons."}, "notes": ["Sites are numbered by element in the order of the structure's list, and are given only where an element's atoms differ by 0.05 e or more.", "A Bader charge is not an oxidation state: in a salt it's usually smaller, and in an alloy it also counts how the atoms share the space.", "Our own script averages the atoms' charges, and gives any maximum of the density on a bond between two like atoms of a non-metal or metalloid to those atoms.", "The remaining notes are on the crystal's structure and ground state.", "In our tests on oxides, the gap in r²SCAN with a U missed measured ones by 0.5 eV on average, and was about as often too wide as too narrow.", "r²SCAN+U can choose the wrong magnetic order, or give one to a crystal that really has none."], "caution": "The crystal's structure or ground state is in some doubt; see the notes after the results.", "values": {"mean_charges_e": {"Sr": 1.68, "Fe": 1.89, "Nb": 2.88, "Si": 3.3, "O": -1.44}, "charges_of_unlike_sites_e": {"O1": -1.64, "O2": -1.28, "O3": -1.54}, "mean_basin_volumes_Å3": {"Sr": 17.3, "Fe": 8.7, "Nb": 8.8, "Si": 2.9, "O": 15.4}}, "structure": {"cell": {"a": 8.321, "c": 5.141}, "sites": [["Sr", "3e", 0.4302, 0, 0], ["Fe", "3f", 0.752, 0, 0.5], ["Nb", "1a", 0, 0, 0], ["Si", "2d", "1/3", "2/3", 0.4606], ["O", "2d", "1/3", "2/3", 0.7718], ["O", "6g", 0.0841, 0.2187, 0.7688], ["O", "6g", 0.1669, 0.6923, 0.3289]], "relaxed_in": "r²SCAN+U (U = 2.5 eV on Fe)", "starting_structure": "a calculated one from the Materials Cloud three-dimensional crystals database, as copied in the data set Massive Atomic Diversity"}, "ground_state": {"method": "r²SCAN+U", "program": "our DFT code", "energy_above_hull_meV_per_atom": 13, "magnetic_order": "ferrimagnetic", "kind_of_order_is_decided_in_this_method": false}, "notes_on_the_results": {"notes": ["The remaining notes are on the crystal's structure and ground state.", "The magnetic order is undecided, since most of the net moment is that of Fe spins, alone or in chains or layers, on which the other spins' couplings largely cancel, and no order was obtained that differs only in that these alternate.", "A non-collinear magnetic order, of which none was calculated, is likely to be lower."]}, "run_times": {"this_property": ["Our DFT code, r²SCAN+U single point with Bader charges (23 atoms, 200 k-points, spin-polarised): 3.0 min on 16 vCPUs (Intel Xeon)."]}}